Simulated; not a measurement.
{"material": "amorphous Al₇₂Zr₂₁Sr₇ oxide", "family": "silicate glasses and oxynitrides", "design": {"base": "Al", "second": "Zr", "second_percent": 21, "third": "Sr", "third_percent": 7, "fourth": null, "fourth_percent": 0, "nitrogen": 0}, "nominal_atomic_percent": {"Al": 28.02, "O": 61.09, "Sr": 2.72, "Zr": 8.17}, "method": "The learned potential PET-MAD-S 1.6 cooled 6 melts of about 100 atoms (starting temperature 3500 to 4000 K) at 77 to 88 K/ps, with its pressure corrected to DFT's, to 45% of their starting temperature, and then to 300 K in a few ps. r²SCAN+rVV10 then relaxed each glass's atoms and volume at 0 K. Springs kept the hot anions from pairing. So fast a quench leaves more disorder than a real glass has, and the composition may really crystallise or unmix. VASP then calculated the cells in r²SCAN+rVV10 at one k-point, without spin. A cell counts as relaxed if no force is over 0.15 eV/Å. A learned potential proposes how the ions follow a strain or a field, and directions in which it slides are pinned. That can leave one cell's modulus a fifth too high. The moduli are Voigt's averages, an upper bound. Neighbours are counted within 1.32 times the cation's usual distance to its three nearest anions, and their means are over the cations. The mean bond length averages each kind of bond's median. The formation energy is from the elements' crystals and molecules, whose runs had their own cutoff and k-meshes, with no correction. The electrons' responses are plain r²SCAN's. The spectrum is of independent electrons on a finer mesh, with the empty bands raised by HSE06's shift. Tauc's line is fitted where α is 30,000 to 200,000 per cm, and no gap is given where it ends well below the cells' lowest transitions. The index is at 633 nm, from ε∞ in a finite field, with that spectrum's dispersion.", "check_against_measurements": {"summary": "Against measurements on dense films and bulk glasses of oxides and oxynitrides, this method's mean error, and its root-mean-square error in a change, were: density 1% low and 5% (45 cases); Young's modulus 18% low and 21% (29 cases); index 1% high and 3% (34 cases); dielectric constant κ 3% low and 37% (76 cases); Tauc gap 13% low and 23% (31 cases, and 1 with no value). Over amorphous materials of all sorts, they were 1% high and 2% for 50 bond lengths, and 1% high and 13% for 53 coordination numbers. No formation energy or thermal conductivity was compared.", "properties": {"density": {"bar": "met", "least_change_taken_as_resolved": "12%"}, "Young's modulus": {"bar": "missed, with an error in a change of 21% (23% among films), against a bar of 11% and 64% for predicting no change", "least_change_taken_as_resolved": "26%"}, "refractive index": {"bar": "missed, with an error in a change of 4.1% among films, against a bar of 3.5% and 19% for predicting no change", "least_change_taken_as_resolved": "7%"}, "dielectric constant κ": {"bar": "missed, with an error in a change of 37% (45% among films), against a bar of 15% and 90% for predicting no change", "least_change_taken_as_resolved": "45%"}, "Tauc gap": {"bar": "missed, with an error in a change of 23%, against a bar of 9% and 39% for predicting no change", "least_change_taken_as_resolved": "26%"}, "mean bond length": {"bar": "missed, with an error in a change of 2.7% among films, against a bar of 2% and 22% for predicting no change", "least_change_taken_as_resolved": "4%"}, "mean coordination number": {"bar": "missed, with an error in a change of 13% (15% among films), against a bar of 10% and 69% for predicting no change", "least_change_taken_as_resolved": "17%"}}}, "density_g_per_cm3": {"mean": 3.834, "standard_error": 0.031, "cells": 6}, "youngs_modulus_gpa": {"mean": 130.724, "standard_error": 4.628, "cells": 6}, "refractive_index": {"mean": 1.798, "standard_error": 0.001, "cells": 4}, "static_dielectric_constant": {"mean": 11.17, "standard_error": 0.299, "cells": 4}, "tauc_gap_ev": {"mean": 5.684, "standard_error": 0.048, "cells": 4}, "mean_coordination": {"mean": 5.12, "standard_error": 0.046, "cells": 6}, "mean_bond_length_angstrom": {"mean": 1.97, "standard_error": 0.007, "cells": 6}, "formation_energy_ev_per_atom": {"mean": -3.33, "standard_error": 0.006, "cells": 6}, "reuss_lower_bound_on_youngs_modulus_gpa": 120.023, "neighbours": {"Al": {"O": {"number": 4.589, "median_distance_angstrom": 1.807}}, "O": {"Al": {"number": 2.107, "median_distance_angstrom": 1.807}, "Sr": {"number": 0.322, "median_distance_angstrom": 2.641}, "Zr": {"number": 0.831, "median_distance_angstrom": 2.12}}, "Sr": {"O": {"number": 7.375, "median_distance_angstrom": 2.641}}, "Zr": {"O": {"number": 6.204, "median_distance_angstrom": 2.12}}}, "spectrum": {"note": "Near and below the gap it includes the defect states that so fast a quench leaves.", "photon_energy_ev": [4.7, 5.2, 5.7, 6.2, 6.7, 7.2, 7.7, 8.2, 8.7], "epsilon_2": [0.0, 0.0, 0.027, 0.231, 0.756, 1.549, 2.131, 2.384, 2.624]}, "notes_on_the_results": {"remarks": ["HSE06's highest filled and lowest empty levels at Γ, which may be a defect's, lie 5.60, 5.24, 5.35, 5.65 eV apart in the cells. It puts the six levels on each side of the gap 1.20 eV further apart, on average, than r²SCAN does.", "Tauc's line is fitted to the cells' mean r²SCAN spectrum of independent electrons, raised by that much, where α is 30,000 to 200,000 cm⁻¹. α first reaches 10,000 cm⁻¹ at 5.90 eV and 100,000 cm⁻¹ at 6.65 eV.", "The cells' own indices are 1.795, 1.798, 1.799, 1.800, and those cells' mean density is 3.839 g/cm³."]}, "run_times": ["melt and quench on the learned potential PET-MAD-S 1.6 (with VASP's single points, to correct its pressure), 6 runs (98 to 101 atoms): 5,720 to 7,147 s each on 4 vCPUs (AMD EPYC).", "r²SCAN+rVV10 relaxation in VASP, 6 runs (98 to 101 atoms): 205 to 858 s each on 16 vCPUs (AMD EPYC, Intel Xeon).", "r²SCAN response to a field in VASP, 4 runs (98 to 100 atoms): 761 to 1,545 s each on 16 vCPUs (AMD EPYC, Intel Xeon).", "r²SCAN+rVV10 force constants in VASP, 4 runs (98 to 100 atoms): 473 to 735 s each on 16 vCPUs (AMD EPYC, Intel Xeon).", "r²SCAN+rVV10 elastic constants in VASP, 6 runs (98 to 101 atoms): 705 to 1,157 s each on 16 vCPUs (AMD EPYC, Intel Xeon).", "HSE06 levels in VASP, 4 runs (98 to 100 atoms): 119 to 288 s each on 16 vCPUs (AMD EPYC, Intel Xeon).", "r²SCAN optical spectrum in VASP, 4 runs (98 to 100 atoms): 515 to 863 s each on 16 vCPUs (AMD EPYC)."]}